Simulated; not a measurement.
{"material": "amorphous B₀.₆Si₀.₄O₁.₄₆N₀.₁₆ on 4H-SiC", "family": "amorphous insulators on GaN and silicon carbide", "design": {"channel": "4H-SiC", "host": "B", "guest": "Si", "share": 0.4, "nitrogen": 0.1}, "what": "one cell of amorphous B₀.₆Si₀.₄O₁.₄₆N₀.₁₆", "formula": "B30N8O73Si20", "method": "Quenched from the melt with the learned potential PET-MAD, which also gave the vibrations, and relaxed with its cell in r²SCAN (our DFT code). The gap with vibrations is from one snapshot, so its difference from the gap at rest is noisy. A gap is at Γ. It passes over one filled level for every 20 anions, and up to as many empty ones that are spread over fewer than ten atoms. The optical permittivity is from r²SCAN in VASP.", "check_against_measurements": {"summary": "Barriers for holes were compared with 18 photoemission values from three groups, mostly of simple oxides on GaN. A change of insulator within one group's values was 0.63 eV off, against 1.03 eV for predicting no change, but among the metal oxides alone it was hardly better than predicting no change. Barriers for electrons failed the same check (1.6 eV off, no better than no change), and oxynitrides, the interface's own dipole and the other properties are unchecked.", "properties": {"barrier for holes": {"bar": "missed, with an error in a change of 0.63 eV, where 0.5 was allowed and predicting no change gives 1.03", "least_change_taken_as_resolved": "0.65 eV"}}, "failed": {"barrier for electrons": "an error in a change of 1.63 eV, against a bar of 0.50 and 1.60 for predicting no change"}}, "known_limit": "Against 12 measured cases on GaN and SiC, ten of this method's conduction edges were within about 0.8 eV, as often high as low. MgO's was about 3 eV too low, and that of an oxide of Al and Ti 1.5 eV too high. So a change in the barrier for electrons between insulators was no better than predicting none.", "caveats": ["By our own rule, a cell is partly crystallised if its cations' strongest Bragg peak is over half a perfect crystal's. Glassy ones have 0.15 to 0.4 of it, and some lie between.", "The hybrid's gaps of these glasses can miss those of real films by about 2 eV either way. Silica's is 9.9 eV against a measured 8.9 (Afanas'ev and Stesmans, 2000), and MgO's barriers on GaN are 2.3 eV for holes and 0.1 for electrons, against a measured 1.2 and 2.8 (Supardan and colleagues, 2019)."], "quench_ps": 13.8, "partly_crystallised": false, "density_g_cm3": 1.955, "optical_permittivity_zz": 2.176, "gap_ev": {"r2scan": 5.492, "hse06": 6.125, "dielectric_dependent_pbe0": 8.956, "dielectric_dependent_pbe0_with_vibrations": 9.199}, "cations": {"B": {"anions_around": 2.933, "median_bond_angstrom": 1.368}, "Si": {"anions_around": 4.0, "median_bond_angstrom": 1.626}}, "largest_force_left_ev_angstrom": 0.058, "structure_from_learned_potential": {"lattice_angstrom": [[12.308, 0.0, 0.0], [0.0, 12.308, 0.0], [0.0, 0.0, 12.308]], "sites_fractional": [["O", 0.5785, 0.0361, 0.6447], ["B", 0.7191, 0.8882, 0.0079], ["B", 0.5719, 0.6003, 0.119], ["O", 0.8027, 0.2834, 0.0872], ["O", 0.3856, 0.3574, 0.5409], ["O", 0.9389, 0.2786, 0.9229], ["O", 0.9438, 0.0886, 0.7915], ["O", 0.4678, 0.9042, 0.2735], ["B", 0.5254, 0.9822, 0.2145], ["O", 0.6043, 0.5955, 0.361], ["B", 0.0242, 0.6783, 0.3986], ["O", 0.1055, 0.4559, 0.1816], ["N", 0.9991, 0.7965, 0.7263], ["Si", 0.1811, 0.6246, 0.5666], ["O", 0.3751, 0.1978, 0.6804], ["O", 0.5822, 0.9225, 0.4639], ["O", 0.9829, 0.8779, 0.2384], ["O", 0.3172, 0.3695, 0.2564], ["B", 0.71, 0.231, 0.111], ["O", 0.173, 0.855, 0.7545], ["O", 0.9087, 0.8641, 0.5665], ["O", 0.4797, 0.2831, 0.2835], ["Si", 0.9484, 0.7567, 0.2651], ["O", 0.9237, 0.7297, 0.3942], ["O", 0.0366, 0.9401, 0.444], ["B", 0.1547, 0.4113, 0.4902], ["O", 0.1019, 0.193, 0.6957], ["O", 0.8435, 0.6025, 0.0218], ["B", 0.9988, 0.9296, 0.5436], ["Si", 0.5453, 0.6261, 0.4786], ["B", 0.2249, 0.9118, 0.0766], ["Si", 0.7021, 0.4803, 0.8142], ["O", 0.8185, 0.4233, 0.8238], ["O", 0.333, 0.6362, 0.9629], ["Si", 0.6398, 0.7024, 0.8962], ["O", 0.6324, 0.9801, 0.2537], ["B", 0.9162, 0.5206, 0.0315], ["B", 0.833, 0.0843, 0.8027], ["N", 0.4903, 0.0496, 0.1283], ["B", 0.1216, 0.0116, 0.3984], ["O", 0.2712, 0.826, 0.021], ["O", 0.8299, 0.7117, 0.6538], ["B", 0.6405, 0.669, 0.2894], ["B", 0.4873, 0.4026, 0.5207], ["Si", 0.92, 0.2367, 0.0471], ["O", 0.1525, 0.6373, 0.6948], ["O", 0.2216, 0.0158, 0.4609], ["Si", 0.5895, 0.0662, 0.0319], ["O", 0.6312, 0.6823, 0.5609], ["B", 0.6704, 0.0972, 0.6432], ["O", 0.6256, 0.9456, 0.9903], ["O", 0.2944, 0.6863, 0.548], ["O", 0.1766, 0.6445, 0.1054], ["Si", 0.5133, 0.0174, 0.5291], ["O", 0.3072, 0.8431, 0.441], ["B", 0.0845, 0.9212, 0.2176], ["Si", 0.3614, 0.1023, 0.1144], ["B", 0.0166, 0.4034, 0.1438], ["Si", 0.0087, 0.1028, 0.6768], ["B", 0.0752, 0.8884, 0.7095], ["O", 0.4853, 0.5806, 0.0671], ["Si", 0.6187, 0.2202, 0.4635], ["O", 0.5198, 0.1313, 0.4631], ["O", 0.4506, 0.3975, 0.7285], ["O", 0.7913, 0.0671, 0.9029], ["O", 0.5425, 0.1442, 0.9369], ["O", 0.3686, 0.188, 0.0144], ["O", 0.276, 0.0082, 0.0902], ["O", 0.845, 0.7331, 0.1878], ["B", 0.8411, 0.04, 0.0003], ["Si", 0.3558, 0.3292, 0.6657], ["O", 0.6712, 0.5735, 0.9053], ["N", 0.7124, 0.7689, 0.997], ["O", 0.2354, 0.3565, 0.7083], ["O", 0.328, 0.0508, 0.8156], ["B", 0.3521, 0.7507, 0.4792], ["O", 0.9773, 0.4901, 0.9427], ["O", 0.6497, 0.7753, 0.3142], ["O", 0.0791, 0.6659, 0.4931], ["O", 0.6995, 0.544, 0.6995], ["N", 0.6604, 0.631, 0.1724], ["N", 0.0537, 0.9791, 0.6395], ["O", 0.6221, 0.2847, 0.155], ["O", 0.1235, 0.8936, 0.116], ["O", 0.6573, 0.2398, 0.3387], ["Si", 0.224, 0.7046, 0.9991], ["O", 0.3901, 0.9814, 0.5464], ["Si", 0.5853, 0.8874, 0.3392], ["O", 0.0877, 0.3495, 0.5535], ["B", 0.9922, 0.1616, 0.3524], ["B", 0.5859, 0.2672, 0.2586], ["O", 0.0787, 0.1247, 0.3988], ["O", 0.1785, 0.3804, 0.3874], ["O", 0.3295, 0.1787, 0.2175], ["B", 0.4389, 0.646, 0.9778], ["O", 0.5761, 0.3392, 0.5061], ["O", 0.1436, 0.9784, 0.2871], ["O", 0.0155, 0.296, 0.118], ["O", 0.4552, 0.7179, 0.449], ["O", 0.911, 0.1984, 0.3071], ["Si", 0.143, 0.5805, 0.2157], ["B", 0.5054, 0.362, 0.818], ["B", 0.8122, 0.1492, 0.6088], ["O", 0.2022, 0.501, 0.5347], ["Si", 0.9415, 0.3932, 0.8598], ["O", 0.6973, 0.1238, 0.0827], ["B", 0.3027, 0.9483, 0.4803], ["B", 0.3735, 0.2745, 0.252], ["B", 0.3476, 0.1199, 0.7476], ["O", 0.446, 0.3032, 0.8895], ["O", 0.2426, 0.5423, 0.2948], ["N", 0.0542, 0.6616, 0.2835], ["Si", 0.7731, 0.6864, 0.0918], ["B", 0.2454, 0.4299, 0.3127], ["O", 0.926, 0.4697, 0.128], ["N", 0.7103, 0.1663, 0.551], ["B", 0.4526, 0.2094, 0.9471], ["N", 0.7671, 0.1025, 0.709], ["Si", 0.1154, 0.7342, 0.776], ["O", 0.8149, 0.9365, 0.0373], ["O", 0.0248, 0.3864, 0.759], ["O", 0.6118, 0.3868, 0.8325], ["B", 0.9106, 0.7899, 0.649], ["Si", 0.7068, 0.6725, 0.6682], ["O", 0.1367, 0.6973, 0.9006], ["O", 0.4942, 0.5138, 0.5191], ["O", 0.9181, 0.1045, 0.0489], ["Si", 0.1101, 0.3229, 0.6807], ["O", 0.5082, 0.7068, 0.9201], ["O", 0.92, 0.1532, 0.5871], ["O", 0.6581, 0.7415, 0.7725]]}, "structure_after_r2scan": {"lattice_angstrom": [[12.257, -0.112, -0.102], [-0.112, 12.16, -0.32], [-0.102, -0.32, 12.356]], "sites_fractional": [["O", 0.5714, 0.0419, 0.6447], ["B", 0.7226, 0.8795, 0.0135], ["B", 0.5619, 0.585, 0.1083], ["O", 0.8109, 0.2832, 0.0781], ["O", 0.3807, 0.3513, 0.5369], ["O", 0.9358, 0.2782, 0.9098], ["O", 0.9426, 0.0872, 0.7919], ["O", 0.4622, 0.9088, 0.2728], ["B", 0.5231, 0.9857, 0.2174], ["O", 0.5986, 0.5914, 0.355], ["B", 0.0265, 0.6795, 0.3994], ["O", 0.1205, 0.4563, 0.1772], ["N", 0.9928, 0.7983, 0.7279], ["Si", 0.1824, 0.6342, 0.5716], ["O", 0.3632, 0.1904, 0.666], ["O", 0.5801, 0.9213, 0.4625], ["O", 0.9776, 0.871, 0.2351], ["O", 0.3346, 0.3873, 0.273], ["B", 0.7204, 0.2328, 0.1136], ["O", 0.1616, 0.8715, 0.774], ["O", 0.9025, 0.8569, 0.5667], ["O", 0.4942, 0.2949, 0.2859], ["Si", 0.9465, 0.7499, 0.2663], ["O", 0.9239, 0.7265, 0.3942], ["O", 0.0218, 0.9445, 0.4452], ["B", 0.1579, 0.4148, 0.4928], ["O", 0.1018, 0.1968, 0.6996], ["O", 0.8301, 0.5791, 0.0248], ["B", 0.9903, 0.9269, 0.5449], ["Si", 0.5382, 0.6231, 0.4713], ["B", 0.2211, 0.9201, 0.0825], ["Si", 0.7019, 0.4723, 0.8043], ["O", 0.8238, 0.4287, 0.814], ["O", 0.3254, 0.6403, 0.9568], ["Si", 0.6363, 0.6953, 0.8944], ["O", 0.6309, 0.9806, 0.257], ["B", 0.9164, 0.5124, 0.037], ["B", 0.8316, 0.0786, 0.8017], ["N", 0.4914, 0.0528, 0.1327], ["B", 0.1105, 0.0156, 0.4058], ["O", 0.271, 0.8326, 0.0294], ["O", 0.8248, 0.7045, 0.6515], ["B", 0.6302, 0.6624, 0.282], ["B", 0.4809, 0.4001, 0.5157], ["Si", 0.9261, 0.2363, 0.0325], ["O", 0.1562, 0.6529, 0.6993], ["O", 0.2127, 0.0107, 0.467], ["Si", 0.593, 0.06, 0.0388], ["O", 0.624, 0.6771, 0.5603], ["B", 0.6664, 0.1012, 0.6464], ["O", 0.6276, 0.9352, 0.0025], ["O", 0.2966, 0.6964, 0.5527], ["O", 0.1816, 0.6494, 0.1092], ["Si", 0.5093, 0.0173, 0.5268], ["O", 0.3001, 0.8377, 0.4307], ["B", 0.0758, 0.9243, 0.2187], ["Si", 0.3651, 0.1109, 0.1157], ["B", 0.0282, 0.4033, 0.1407], ["Si", 0.0067, 0.1047, 0.6793], ["B", 0.067, 0.8944, 0.7163], ["O", 0.4764, 0.5684, 0.0503], ["Si", 0.6185, 0.2202, 0.4671], ["O", 0.518, 0.1291, 0.4608], ["O", 0.4562, 0.3879, 0.7259], ["O", 0.7911, 0.0492, 0.8978], ["O", 0.5483, 0.1282, 0.939], ["O", 0.3785, 0.1885, 0.0137], ["O", 0.2702, 0.0205, 0.0966], ["O", 0.8398, 0.7184, 0.1915], ["B", 0.8464, 0.0309, 0.9932], ["Si", 0.3551, 0.3245, 0.6604], ["O", 0.662, 0.5641, 0.8968], ["N", 0.7138, 0.7584, 0.9995], ["O", 0.2397, 0.3609, 0.7087], ["O", 0.3458, 0.056, 0.8137], ["B", 0.3485, 0.7503, 0.474], ["O", 0.9807, 0.4876, 0.9489], ["O", 0.6382, 0.772, 0.3039], ["O", 0.0818, 0.67, 0.4943], ["O", 0.6932, 0.5344, 0.6918], ["N", 0.6497, 0.6192, 0.166], ["N", 0.0491, 0.978, 0.641], ["O", 0.6418, 0.2926, 0.1663], ["O", 0.1184, 0.8995, 0.1175], ["O", 0.6647, 0.2353, 0.346], ["Si", 0.2207, 0.7094, 0.0026], ["O", 0.3862, 0.9782, 0.5418], ["Si", 0.5807, 0.887, 0.3359], ["O", 0.0942, 0.3464, 0.5511], ["B", 0.013, 0.1951, 0.3687], ["B", 0.5999, 0.2721, 0.2652], ["O", 0.0762, 0.1315, 0.42], ["O", 0.1829, 0.3902, 0.3882], ["O", 0.3361, 0.1957, 0.2166], ["B", 0.4327, 0.6426, 0.9704], ["O", 0.5734, 0.3407, 0.5085], ["O", 0.1295, 0.9887, 0.292], ["O", 0.0256, 0.2964, 0.1026], ["O", 0.4498, 0.7153, 0.4416], ["O", 0.953, 0.2584, 0.3223], ["Si", 0.1502, 0.5854, 0.2172], ["B", 0.5136, 0.3437, 0.8083], ["B", 0.8092, 0.1516, 0.6151], ["O", 0.2015, 0.5067, 0.5457], ["Si", 0.944, 0.3956, 0.8548], ["O", 0.7022, 0.1229, 0.0887], ["B", 0.295, 0.9437, 0.4769], ["B", 0.3862, 0.2899, 0.2578], ["B", 0.3504, 0.1184, 0.74], ["O", 0.4551, 0.2799, 0.8731], ["O", 0.2467, 0.5554, 0.3032], ["N", 0.0568, 0.6622, 0.2845], ["Si", 0.7659, 0.6722, 0.0923], ["B", 0.253, 0.443, 0.3211], ["O", 0.9372, 0.4702, 0.1335], ["N", 0.707, 0.1707, 0.5585], ["B", 0.4595, 0.1946, 0.9407], ["N", 0.7643, 0.1031, 0.7117], ["Si", 0.1094, 0.7454, 0.7845], ["O", 0.8208, 0.9313, 0.0368], ["O", 0.0289, 0.3934, 0.7565], ["O", 0.6221, 0.3671, 0.8205], ["B", 0.905, 0.7853, 0.6484], ["Si", 0.7013, 0.6646, 0.6662], ["O", 0.1276, 0.7053, 0.907], ["O", 0.4822, 0.5114, 0.5067], ["O", 0.9249, 0.1029, 0.0363], ["Si", 0.1132, 0.3262, 0.679], ["O", 0.505, 0.7033, 0.9184], ["O", 0.9169, 0.1559, 0.5935], ["O", 0.6558, 0.7346, 0.7735]]}, "run_times": ["r²SCAN and HSE06 on the channel's crystal in our DFT code (8 atoms): 8 s on 16 vCPUs (Intel Xeon).", "melt, quench and vibrations of the glass with PET-MAD, 6 runs (131 atoms): 1,328 to 3,482 s each on 4 vCPUs (AMD EPYC, Intel Xeon).", "r²SCAN relaxation of the glass in our DFT code, 6 runs (131 atoms): 194 to 590 s each on 16 vCPUs (Intel Xeon).", "levels of the glass in our DFT code, once with HSE06 and twice with dielectric-dependent PBE0, 6 runs (131 atoms): 362 to 572 s each on 16 vCPUs (Intel Xeon).", "melt and quench of the insulator on the channel with PET-MAD, 10 runs (297 atoms): 783 to 3,584 s each on 16 vCPUs (AMD EPYC, Intel Xeon).", "r²SCAN relaxation of the stack in our DFT code, 10 runs (393 atoms): 177 to 588 s each on 16 vCPUs (Intel Xeon)."]}